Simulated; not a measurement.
{"formula": "SrYAl3O7", "space_group": "Cmm2", "property": "relaxed structure and formation energy", "method": {"name": "r²SCAN", "program": "dft", "known_error": "On oxides and halides in our tests, it missed measured formation enthalpies by 0.07 eV per atom and volumes by 1% on average. Its competing phases and elements may have used one too. Put on one zero, their energies agreed within 0.13 meV per atom in nine of ten, but about one magnetic run in fifty ended in another state."}, "notes": ["A learned potential took the relaxation's first steps, and DFT finished it. No distortion of lower symmetry was looked for, except any that an order of spins or orbitals brings, so the crystal may be unstable against one.", "The hull is built from a list of measured and predicted phases of these elements, in the same method. Most of those were relaxed by a learned potential and then loosely by DFT, which in a few left the potential's cell as it was.", "In our tests the cohesive energies of 22 transition metals missed by 0.4 eV per atom on average, and a compound carries its elements' errors in proportion.", "A label such as Al1 counts that element's sites, in the structure's order.", "The formation energy is relative to fcc Sr (ferromagnetic in r²SCAN, unlike the real metal; the moments lower that metal by about 8 meV per Sr atom), hcp Y (ferromagnetic in r²SCAN, unlike the real metal; the moments lower that metal by about 40 meV per Y atom), fcc Al and O₂ molecules.", "Our list of phases has no other structure of this formula, so none was compared.", "The relaxed crystal is itself among the listed phases, one from the Materials Project.", "The gap in r²SCAN is typically 20 to 30% too narrow, by our tests."], "values": {"formation_energy_eV_per_atom": -3.437, "energy_above_hull_meV_per_atom": 18, "cohesive_energy_eV_per_atom": 6.48, "band_gap_eV": 4.96, "gap_is_direct": false, "least_direct_gap_eV": 5.18, "density_g_per_cm3": 3.96, "volume_Å3_per_atom": 12.92, "magnetic_order": "none", "dimensions_of_bonding": 3, "is_polar": true, "nearest_neighbours_Å": {"Al–O": 1.72, "Y–O": 2.24, "Sr–O": 2.52}, "neighbours": {"Sr": "8 O at 2.52 to 2.89 Å", "Y": "8 O (6 at 2.24 to 2.42 and 2 at 2.91 Å)", "Al1, Al2 and Al3": "4 O at 1.72 to 1.78 Å [AlO₄ tetrahedron, angles 99 to 118°]", "O1": "2 Al at 1.73 Å (141° apart) and 2 Sr at 2.56 Å", "O2": "2 Al at 1.76 Å (123° apart) and 2 Y at 2.37 Å", "O3": "1 Al at 1.72 Å, 1 Y at 2.24 Å and 2 Sr at 2.71 Å", "O4": "1 Al at 1.74 Å, 2 Y at 2.42 Å and 1 Sr at 2.61 Å", "O5": "2 Al at 1.74 and 1.75 Å (119° apart), 1 Sr at 2.52 Å and 1 Y at 2.91 Å", "O6": "2 Al at 1.77 and 1.78 Å (115° apart), 1 Y at 2.36 Å and 1 Sr at 2.89 Å"}, "shortest_distances_of_other_pairs_Å": {"Al–Al": 2.99, "Y–Al": 3.08, "Sr–Al": 3.19, "Y–Y": 3.48, "Sr–Sr": 3.58}, "lowest_mixture_of_other_formulas": [{"formula": "SrAl2O4", "space_group": "P2_1", "share_of_atoms": 0.583, "formation_energy_eV_per_atom": -3.323, "structure_is_from": "the Materials Project"}, {"formula": "YAlO3", "space_group": "Pnma", "share_of_atoms": 0.417, "formation_energy_eV_per_atom": -3.638, "structure_is_from": "the Materials Project"}], "energy_above_that_mixture_meV_per_atom": 18}, "structure": {"cell": {"a": 10.906, "b": 11.109, "c": 5.118}, "sites": [["Sr", "4e", 0, 0.1611, 0], ["Y", "4d", 0.3405, 0, 0.0268], ["Al", "4c", 0.25, 0.25, 0.4998], ["Al", "4d", 0.1498, 0, 0.47], ["Al", "4e", 0, 0.3601, 0.5496], ["O", "2a", 0, 0, 0.3583], ["O", "2b", 0, 0.5, 0.7127], ["O", "4d", 0.1628, 0, 0.8054], ["O", "4e", 0, 0.3746, 0.2106], ["O", "8f", 0.1257, 0.2897, 0.6952], ["O", "8f", 0.2203, 0.122, 0.3034]], "relaxed_in": "r²SCAN", "before_relaxation": {"source": "a calculated one from the Materials Project", "space_group": "Cmm2", "cell": {"a": 10.989, "b": 11.231, "c": 5.178}, "sites": [["Sr", "4e", 0, 0.1623, 0], ["Y", "4d", 0.3399, 0, 0.0285], ["Al", "4c", 0.25, 0.25, 0.5019], ["Al", "4d", 0.1492, 0, 0.4701], ["Al", "4e", 0, 0.3614, 0.5515], ["O", "2a", 0, 0, 0.3535], ["O", "2b", 0, 0.5, 0.7184], ["O", "4d", 0.1614, 0, 0.806], ["O", "4e", 0, 0.3754, 0.2133], ["O", "8f", 0.1261, 0.2915, 0.6976], ["O", "8f", 0.2202, 0.1223, 0.3052]]}}, "notes_on_the_results": {"notes": ["Through its 8 O, Sr shares a face with 1 Sr, edges with 4 Y and 3 Al, and corners with 7 Al. Through its 8 O, Y shares a face with 1 Y, edges with 4 Sr and 3 Al, and corners with 7 Al. Through its 4 O, Al1 shares corners with 4 Sr, 4 Y and 4 Al (Al–O–Al 115 to 119°). Through its 4 O, Al2 shares edges with 2 Sr and 1 Y, and corners with 2 Sr, 1 Y and 3 Al (Al–O–Al 115 to 141°). Through its 4 O, Al3 shares edges with 1 Sr and 2 Y, and corners with 1 Sr, 2 Y and 3 Al (Al–O–Al 119 to 123°).", "No moments survive from a start with parallel spins.", "The band gap is indirect, from a point near k = (0.32, 0, 0.5) to Γ. The least direct gap lies at Γ. Here k is in the reciprocal axes of the conventional cell."]}, "run_times": {"relaxation_and_ground_state": ["The learned potential PET-MAD, first guess at the structure, which DFT may not use (24 atoms): 9 s on 4 vCPUs (AMD EPYC).", "r²SCAN single point, 2 runs (24 atoms): 24 s (32 k-points, spin-polarised) and 34 s (128 k-points) on 4 vCPUs (AMD EPYC).", "r²SCAN relaxation (24 atoms, 32 k-points, 4 steps): 8 s on 16 vCPUs (AMD EPYC).", "r²SCAN single point with band energies, 2 runs (24 atoms, 32 k-points): 10 s (bands at 28 k-points) and 12 s (bands at 54 k-points) on 16 vCPUs (AMD EPYC).", "Together these used 12 vCPU-minutes."]}}